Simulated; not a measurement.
{"formula": "Li2TlIO6", "space_group": "R3", "property": "spin–orbit splittings at the band edges", "method": {"name": "r²SCAN with spin–orbit coupling", "program": "dft", "known_error": "In our tests on 11 semiconductors with no atom heavier than tellurium, r²SCAN's split-off energies were typically 5% under the measured ones (in Carrier and Wei, arXiv:cond-mat/0403409), while its gaps are usually too narrow, and its spin splittings have had only one test against measurement (Sakano et al., arXiv:1205.3005)."}, "notes": ["The bands, and so the gap, were made self-consistent with spin–orbit coupling, with no atom moved.", "Coordinates of k are in the reciprocal axes of the conventional cell.", "The remaining notes are on the crystal's structure and ground state.", "The gap in r²SCAN is typically 20 to 30% too narrow, by our tests."], "values": {"r²SCAN_gap_without_the_coupling_eV": 1.48, "r²SCAN_gap_with_the_coupling_eV": 1.48, "valence_top_at": "near k = (0.55, −0.48, 0.87)", "conduction_bottom_at": "Γ", "valence_spin_splitting_meV": 9, "valence_spin_splitting_coefficient_α_eV_Å": 0.05, "conduction_spin_splitting_meV": 0, "conduction_spin_splitting_coefficient_α_eV_Å": "under 0.05"}, "structure": {"cell": {"a": 5.224, "c": 14.068}, "sites": [["Li", "3a", 0, 0, 0], ["Li", "3a", 0, 0, 0.4845], ["Tl", "3a", 0, 0, 0.2109], ["I", "3a", 0, 0, 0.6984], ["O", "9b", 0.0134, 0.3125, 0.768], ["O", "9b", 0.0191, 0.7247, 0.6145]], "relaxed_in": "r²SCAN", "starting_structure": "a calculated one from the Alexandria database"}, "ground_state": {"method": "r²SCAN", "program": "dft", "energy_above_hull_meV_per_atom": 19, "magnetic_order": "none"}, "notes_on_the_results": {"notes": ["Without the coupling, neither edge is a threefold level that lies clear of the other bands, so no split-off energy is given.", "Spins at the valence edge: the band's two branches lie 9.2 meV apart. The edge lies 0.103 Å⁻¹ from the zone-boundary point k = (0, 0.5, 1), where time reversal makes them meet, and 2.5 meV higher than the band there. Near that point they part by 2αk, with a linear coefficient α of 0.05 eV Å roughly along [3 1 1] and next to nothing across it. The spins keep mostly to one axis, roughly along [3 −1 0]. Their component along it makes up 91% of their squared length, with each direction of k weighted by its splitting squared. The points that are equivalent to it, or nearly, have other axes, and over them all the share is 47%. Rashba's pattern makes up 35% of the spins' squared length, with the same weights.", "Spins at the conduction edge: the band's two branches lie within 1 meV of each other. Near Γ they have no splitting that is linear in k, or one with a coefficient under 0.05 eV Å. The fit gives about 0.034, which is too small to be resolved here."]}, "run_times": {"this_property": ["r²SCAN+SOC single point with band energies (10 atoms, 98 k-points, with a search for the band edges over many further k-points): 11 s on 16 vCPUs (Intel Xeon)."]}}